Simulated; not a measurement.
{"formula": "Li2SeO3", "space_group": "P-1", "property": "refractive index and optical absorption", "method": {"name": "r²SCAN+rVV10 by independent particles, moved to HSE06's gap, without excitons, local fields, phonons or spin–orbit coupling", "program": "dft", "known_error": "In our tests on 54 crystals with direct gaps over 1.2 eV, it missed the refractive index measured below the gap by 3% on average, while Abbe numbers were about a quarter too high, and absorption near the edge was often only half the measured."}, "notes": ["Local fields would lower the index and the absorption most for light polarised perpendicular to its layers. In our tests on four layered semiconductors, that index less the one within the layers was 0.2 to 0.6 too high, so a large birefringence may be half the real one, and a small one many times too small or of the wrong sign.", "Coordinates of k are in the reciprocal axes of the conventional cell.", "The remaining notes are on the crystal's structure and ground state.", "The gap in r²SCAN+rVV10 is typically 20 to 30% too narrow, by our tests."], "values": {"refractive_index_at_long_wavelengths": 1.73, "electronic_permittivity": 2.99, "refractive_index_at_589_nm": 1.75, "refractive_index_at_589_nm_by_polarisation": {"at 32° from c": 1.64, "at 24° from b": 1.8, "at 24° from a": 1.81}, "birefringence_at_long_wavelengths": 0.161, "birefringence_at_589_nm": 0.172, "abbe_number": 42, "onset_of_direct_absorption_at_1_per_μm_eV": 6.02, "onset_above_band_gap_eV": 0.38, "onset_of_direct_absorption_at_10_per_μm_eV": 6.09, "direct_absorption_at_589_nm_per_μm": 0, "efficiency_of_an_ideal_solar_cell_0.5_μm_thick_by_direct_absorption_percent": 0.0}, "structure": {"cell": {"a": 4.976, "b": 5.24, "c": 6.563, "alpha": 72.99, "beta": 84.91, "gamma": 61.75}, "sites": [["Li", "2i", 0.0189, 0.3787, 0.346], ["Li", "2i", 0.3341, 0.7467, 0.3516], ["Se", "2i", 0.3296, 0.8708, 0.8213], ["O", "2i", 0.0746, 0.2174, 0.6659], ["O", "2i", 0.3355, 0.1177, 0.2098], ["O", "2i", 0.3603, 0.6455, 0.6678]], "relaxed_in": "r²SCAN+rVV10", "starting_structure": "a calculated one from the Open Quantum Materials Database"}, "ground_state": {"method": "r²SCAN+rVV10", "program": "dft", "energy_above_hull_meV_per_atom": 0, "magnetic_order": "none"}, "notes_on_the_results": {"notes": ["Every transition is moved up by 1.01 eV, which makes the least direct gap 6.02 eV, as in HSE06. The band gap in HSE06 is 5.65 eV, and without phonons nothing is absorbed between the two.", "The transition across r²SCAN+rVV10's least direct gap, at a point near k = (0.38, 0.36, 0.44), is allowed: its Kane energy 2|p|²/m is 1.02 eV, as a mean over polarisations.", "Some polarisation reaches 1 per μm at 6.02 eV, and at 6.18 eV all of them do, a spread of 0.16 eV. The first polarisation lies at 50° from b and the last at 21° from a, 90° apart.", "Up to 13 eV, the mean ε₂, smoothed by 0.1 eV, has peaks of 3.1 at 8.0 eV, 3.0 at 9.0 eV, 2.9 at 9.9 eV and 3.1 at 11.3 eV.", "The onsets share the error of HSE06's gap. In our tests on crystals other than halides to which it gave 4 to 6 eV, HSE06 missed 14 measured band gaps by 0.4 eV on average, nearly always too narrow, and 28 edges of absorption by as much, either way."]}, "run_times": {"this_property": ["HSE06 single point with band energies (12 atoms, 48 k-points, bands at 5 k-points): 7 s on 16 vCPUs (AMD EPYC).", "r²SCAN+rVV10 single point with independent-particle optics (12 atoms, 140 k-points, 74 bands, k·p interpolation between the k-points): 12 s on 16 vCPUs (AMD EPYC).", "r²SCAN+rVV10 single point with independent-particle optics (12 atoms, 140 k-points, 1 k-point for the optics, 22 empty bands): 9 s on 16 vCPUs (Intel Xeon).", "Together these used 7.5 vCPU-minutes."]}}